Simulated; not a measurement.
{"formula": "Ti3AgC", "space_group": "Pm-3m", "property": "orbital make-up of the electronic states", "method": {"name": "r²SCAN, with Löwdin's projections of the states", "program": "our DFT code", "known_error": "In our tests on 61 crystals, our DFT code and VASP agreed within 0.05 eV on a centre and 1 point on a share nine times in ten, but another choice of orbitals often changes a share by 10 to 60% of itself, and typically moves a centre by 0.1 eV, or by 0.3 for an early metal's d and 0.7 for a metal's p."}, "notes": ["Our DFT code projects the states on free atoms' orbitals, made orthogonal by Löwdin's method, and our own script averages over energy, so counts and shares are approximate.", "A shell's centre is the mean energy of the middle 80% of its filled states, over all its element's atoms, and its marks are the means around their 10% and 90% points. Its count includes its share of the bonds, so a formally empty shell has one too.", "Energies are from the Fermi level, and states are counted down to −12 eV, or −17 for Ti 3d and C 2p. A shell may have gaps between its marks, so its centre is a mean and needn't be a level. Weight in a distant band can pull a mark far out, and the centre too.", "Densities of states are of both spins, and are converged to about 5%, except beside narrow peaks and in dips. Those at the Fermi level are averaged over about 0.1 eV, so beside a steep edge they take in its tail.", "The rest of the states lies in shells that aren't named, such as most elements' outer s, or in no orbital, as between the atoms. Most metals' empty p shells aren't projected on, so their neighbours' counts and shares take in part of that weight."], "structure": {"cell": {"a": 4.186}, "sites": [["Ti", "3c", 0, 0.5, 0.5], ["Ag", "1a", 0, 0, 0], ["C", "1b", 0.5, 0.5, 0.5]], "relaxed_in": "r²SCAN", "starting_structure": "a calculated one from the Alexandria database"}, "values": {"filled_shells": {"Ti 3d": {"electrons_per_atom": 2.8, "centre_eV": -1.9, "lower_mark_eV": -5.5, "upper_mark_eV": -0.4}, "Ag 4d": {"electrons_per_atom": 9.7, "centre_eV": -5.04, "lower_mark_eV": -5.4, "upper_mark_eV": -4.3}, "C 2p": {"electrons_per_atom": 3.5, "centre_eV": -3.59, "lower_mark_eV": -5.4, "upper_mark_eV": -2.1}}, "states_at_the_fermi_level_per_eV_per_atom": 0.45, "mean_states_per_eV_per_atom_in_ranges_from_the_fermi_level": {"−1.5 to 0 eV": 0.82, "−0.3 to 0 eV": 0.4, "0 to 0.3 eV": 0.58, "0 to 1.5 eV": 0.95}, "shares_at_the_fermi_level_percent": {"Ti 3d": 89, "Ag 4d": 6, "C 2p": 2, "the rest": 3}, "states_at_the_fermi_level_per_eV_per_atom_of_its_element": {"Ti 3d": 0.67, "Ag 4d": 0.13, "C 2p": 0.045}}, "ground_state": {"method": "r²SCAN", "program": "our DFT code", "energy_above_hull_meV_per_atom": 35, "magnetic_order": "none"}, "notes_on_the_results": {"notes": ["Within 1.5 eV of the Fermi level the density of states, per eV and atom and averaged over about 0.1 eV, is highest (2.06) at −0.75 eV. It stays above half of that from −0.93 to −0.53 eV. Within 1.5 eV of the Fermi level it is lowest (0.38) at −0.10 eV."]}, "run_times": {"this_property": ["Our DFT code, r²SCAN single point with density of states (5 atoms, 9×9×9 k-mesh, 16×16×16 k-mesh for the density of states): 12 s on 4 vCPUs (AMD EPYC)."]}}